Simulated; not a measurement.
{"formula": "BaZrS3", "space_group": "Cc", "property": "phonon spectrum", "method": {"name": "harmonic phonons by finite displacements in r²SCAN+rVV10", "program": "Our DFT code for the forces and phonopy 4.13 for the interpolation, with our own scripts for the force constants and sums", "known_error": "In our tests of r²SCAN, 11 of 136 crystals with a measured structure had an imaginary mode, and in 7 crystals whose lowest mode was at 20i to 73i cm⁻¹, VASP's lay within 9 cm⁻¹ of it."}, "notes": ["The force constants are from frozen waves at 6 distinct wavevectors, on a superlattice that is at least 12 Å across.", "The LO–TO splitting is from Born charges and ε∞ found by perturbation theory in our DFT code with r²SCAN.", "The zone's boundary is listed only where a wave doubles the cell.", "The dispersion's lines are in the reciprocal axes of the conventional cell, and run from Γ up to the wave that doubles the primitive cell. A point with * is interpolated, which is least sure for the lowest branches, and can make a real mode imaginary. At ζ = 0 the longitudinal modes have their shift for that direction.", "A negative frequency is an imaginary one.", "Wavevectors q are in the reciprocal axes of the conventional cell. After ≡ comes the shortest equivalent one."], "caution": "Some of these results are doubtful; see the notes after them.", "values": {"has_imaginary_modes": true, "most_imaginary_frequency_cm-1": -30, "most_imaginary_at": "q = (1, 0, 0) ≡ (0, 1, 0)", "highest_frequency_cm-1": 372, "optical_frequencies_at_gamma_cm-1": [28, 32, 39, 54, 60, 61, 67, 79, 88, 91, 112, 166, 172, 181, 190, 204, 219, 227, 232, 265, 290, 295, 297, 301, 313, 371, 372], "frequencies_at_zone_boundary_cm-1": {"q = (1, 0, 0) ≡ (0, 1, 0)": [-30, 33, 38, 49, 52, 66, 66, 71, 88, 93, 94, 100, 112, 116, 172, 182, 190, 191, 205, 220, 227, 233, 255, 297, 303, 308, 326, 340, 358, 369], "q = (1, 0, 1/2) ≡ (0, 1, 1/2)": [21, 21, 57, 57, 68, 68, 82, 82, 105, 105, 110, 110, 156, 156, 171, 171, 172, 172, 224, 224, 231, 231, 293, 293, 301, 301, 334, 334, 342, 342], "q = (1/2, 1/2, 1/2)": [24, 33, 48, 54, 63, 69, 79, 83, 96, 101, 106, 112, 147, 158, 170, 171, 175, 183, 214, 220, 236, 239, 279, 286, 302, 313, 327, 334, 346, 349], "q = (1/2, 1/2, 0)": [24, 34, 41, 44, 56, 59, 66, 71, 79, 86, 96, 102, 112, 115, 168, 176, 190, 198, 205, 221, 225, 231, 258, 293, 298, 315, 324, 342, 360, 370], "q = (0, 0, 1/2)": [26, 26, 43, 43, 55, 55, 72, 72, 80, 80, 89, 89, 151, 151, 171, 171, 175, 175, 215, 215, 230, 230, 285, 285, 298, 298, 334, 334, 362, 362]}, "dispersion_cm-1": {"(ζ, 0, 0)": {"ζ = 0": [0, 0, 0, 32, 33, 39, 54, 60, 62, 68, 79, 88, 98, 132, 167, 172, 181, 199, 204, 221, 227, 232, 265, 290, 295, 297, 313, 355, 371, 372], "ζ = 1/2*": [28, 38, 41, 47, 58, 58, 66, 68, 83, 87, 96, 102, 107, 115, 169, 177, 188, 200, 204, 221, 225, 231, 257, 290, 298, 309, 333, 353, 354, 364], "ζ = 1": [-30, 33, 38, 49, 52, 66, 66, 71, 88, 93, 94, 100, 112, 116, 172, 182, 190, 191, 205, 220, 227, 233, 255, 297, 303, 308, 326, 340, 358, 369]}, "(0, ζ, 0)": {"ζ = 0": [0, 0, 0, 28, 32, 39, 55, 60, 61, 67, 88, 91, 110, 112, 166, 173, 190, 191, 204, 219, 227, 233, 265, 295, 297, 301, 305, 353, 371, 372], "ζ = 1/2*": [-21, 26, 35, 41, 53, 61, 63, 65, 67, 82, 87, 97, 107, 113, 172, 176, 187, 192, 205, 220, 227, 233, 260, 296, 302, 307, 307, 353, 362, 371], "ζ = 1": [-30, 33, 38, 49, 52, 66, 66, 71, 88, 93, 94, 100, 112, 116, 172, 182, 190, 191, 205, 220, 227, 233, 255, 297, 303, 308, 326, 340, 358, 369]}, "(0, 0, ζ)": {"ζ = 0": [0, 0, 0, 28, 32, 39, 54, 60, 61, 67, 79, 88, 94, 163, 172, 181, 189, 204, 216, 226, 232, 265, 283, 290, 297, 300, 313, 336, 371, 372], "ζ = 1/4*": [17, 19, 34, 42, 48, 57, 64, 67, 69, 80, 82, 91, 107, 152, 163, 172, 183, 205, 215, 228, 228, 242, 284, 289, 298, 299, 323, 337, 367, 368], "ζ = 1/2": [26, 26, 43, 43, 55, 55, 72, 72, 80, 80, 89, 89, 151, 151, 171, 171, 175, 175, 215, 215, 230, 230, 285, 285, 298, 298, 334, 334, 362, 362]}}, "density_of_states": {"bin_width_cm-1": 20, "percent_of_modes": [1, 7, 8, 11, 11, 5, 1, 3, 8, 5, 5, 9, 2, 1, 6, 5, 4, 6, 3], "percent_imaginary": 0.2}, "mean_frequency_cm-1": null, "zero_point_energy_meV_per_atom": null, "vibrational_entropy_J_per_K_mol_atoms": null, "isochoric_heat_capacity_J_per_K_mol_atoms": null}, "structure": {"cell": {"a": 6.899, "b": 11.895, "c": 6.325, "beta": 100.16}, "sites": [["Ba", "4a", 0, 0.172, 0], ["Zr", "4a", 0.0069, 0.4921, 0.7363], ["S", "4a", 0.0054, 0.3299, 0.4853], ["S", "4a", 0.2498, 0.0826, 0.442], ["S", "4a", 0.2639, 0.4161, 0.045]], "relaxed_in": "r²SCAN+rVV10", "starting_structure": "a calculated one from the Alexandria database"}, "ground_state": {"method": "r²SCAN+rVV10", "program": "our DFT code", "energy_above_hull_meV_per_atom": 66, "magnetic_order": "none"}, "notes_on_the_results": {"notes": ["There are imaginary modes at 1 of the 6 wavevectors that were calculated. The lowest calculated mode is 30i cm⁻¹ at the zone-boundary point q = (1, 0, 0) ≡ (0, 1, 0). It has 39% of its kinetic energy on S, 35% on Zr and 26% on Ba, and moves the atoms mostly along c. S moves furthest. So the crystal would distort at 0 K, unless zero-point motion prevents it. Heat can make such a structure stable, which harmonic phonons can't show.", "The optical frequencies at Γ are without the shift of the longitudinal modes, which takes none above the highest.", "The sums over the modes don't count as values, since they need every mode to be real. With every imaginary mode, which is 0.2% of all, taken as a real one of the same size, the sums over the zone give a mean frequency of 174 cm⁻¹, a zero-point energy of 32.4 meV per atom, and at 298 K an entropy of 36.4 and a heat capacity of 23.1 J/(K·mol of atoms).", "The remaining notes are on the crystal's structure and ground state.", "The crystal lies 66 meV per atom above another structure of this formula, one from the Materials Project in space group Pnma.", "At its size, the gap in r²SCAN+rVV10 is typically 20 to 40% too narrow, by our tests, and can be under half the real one."]}, "run_times": {"this_property": ["Our DFT code, r²SCAN+rVV10 single point, 138 runs: from 12 s (10 atoms, 240 k-points) to 81 s (20 atoms, 120 k-points) on 16 vCPUs, summing to 84 min.", "Our DFT code, r²SCAN DFPT permittivity and Born charges with their ground state (10 atoms, 160 k-points, 600-point k-mesh for the density and further k-points of its own for the field's response): 2.5 min on 16 vCPUs (Intel Xeon).", "phonopy, phonon spectrum and thermal properties from given force constants (10 atoms): 3 s on 4 vCPUs (AMD EPYC).", "phonopy, phonon density of states from given force constants (10 atoms): 3 s on 4 vCPUs (AMD EPYC).", "phonopy, phonon dispersion from given force constants (10 atoms): 2 s on 4 vCPUs (AMD EPYC).", "Together these used 23 vCPU-hours."]}}